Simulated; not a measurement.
{"formula": "CsGd(SO4)2", "space_group": "R32", "property": "relaxed structure and formation energy", "method": {"name": "r²SCAN", "program": "dft", "known_error": "On oxides and halides in our tests, it missed measured formation enthalpies by 0.07 eV per atom and volumes by 1% on average. Its competing phases and elements may have used any of our builds. Put on one zero, their energies agreed within 0.13 meV per atom in nine of ten, but about one magnetic run in fifty ended in another state."}, "notes": ["A learned potential took the relaxation's first steps, and DFT finished it. No distortion of lower symmetry was looked for, except any that an order of spins or orbitals brings, so the crystal may be unstable against one.", "The hull is built from a list of measured and predicted phases of these elements, in the same method. Most of those were relaxed by a learned potential and then loosely by DFT, which in a few left the potential's cell as it was.", "A label such as O1 counts that element's sites, in the structure's order.", "The gap in r²SCAN is typically 20 to 30% too narrow, by our tests.", "r²SCAN can choose the wrong magnetic order, or give one to a crystal that really has none."], "caution": "Some of these results are doubtful; see the notes after them.", "structure": {"cell": {"a": 5.151, "c": 26.817}, "sites": [["Cs", "3a", 0, 0, 0], ["Gd", "3b", 0, 0, 0.5], ["S", "6c", 0, 0, 0.2397], ["O", "6c", 0, 0, 0.2938], ["O", "18f", 0.0492, 0.6374, 0.8868]], "relaxed_in": "r²SCAN", "before_relaxation": {"source": "a calculated one, made by putting other elements into a structure from the Materials Project or the Crystallography Open Database and relaxing it with the learned potential PET-OMat", "space_group": "R32", "cell": {"a": 5.283, "c": 27.56}, "sites": [["Cs", "3a", 0, 0, 0], ["Gd", "3b", 0, 0, 0.5], ["S", "6c", 0, 0, 0.238], ["O", "6c", 0, 0, 0.291], ["O", "18f", 0.0461, 0.6159, 0.8854]]}}, "values": {"formation_energy_eV_per_atom": -2.223, "energy_above_hull_meV_per_atom": 12, "cohesive_energy_eV_per_atom": 5.0, "band_gap_eV": 4.44, "gap_is_direct": true, "least_direct_gap_eV": 4.44, "density_g_per_cm3": 3.9, "volume_Å3_per_atom": 17.11, "magnetic_order": "ferromagnetic", "kind_of_order_is_decided_in_this_method": false, "net_moment_μB_per_formula_unit": 7.0, "dimensions_of_bonding": 3, "is_polar": false, "nearest_neighbours_Å": {"S–O": 1.45, "Gd–O": 2.3, "Cs–O": 3.16}, "neighbours": {"Cs": "12 O (6 at 3.16 and 6 at 3.64 Å)", "Gd": "6 O at 2.30 Å [distorted GdO₆ trigonal prism]", "S": "4 O (1 at 1.45 and 3 at 1.49 Å)", "O1": "1 S at 1.45 Å and 3 Cs at 3.16 Å", "O2": "1 S at 1.49 Å, 1 Gd at 2.30 Å and 1 Cs at 3.64 Å"}, "shortest_distances_of_other_pairs_Å": {"Cs–S": 3.89}, "lowest_mixture_of_other_formulas": [{"formula": "Cs3Gd(SO4)3", "space_group": "C2/c", "share_of_atoms": 0.528, "formation_energy_eV_per_atom": -2.183}, {"formula": "Gd2(SO4)3", "space_group": "C2/c", "share_of_atoms": 0.472, "formation_energy_eV_per_atom": -2.289, "structure_is_by_analogy": true}], "energy_above_that_mixture_meV_per_atom": 11}, "notes_on_the_results": {"notes": ["The lowest orders that were compared lie within 1 meV per magnetic atom of each other, so in this method the crystal would order only below about 10 K, if at all, unless other pairs of spins couple more strongly.", "Through its 6 O, Gd shares corners with 6 S. Through its 4 O, S shares corners with 3 Gd. That count leaves out Cs.", "The formation energy is relative to bcc Cs, ferromagnetic hcp Gd, orthorhombic S₈ and O₂ molecules.", "The crystal lies 12 meV per atom above another structure of this formula, one built by analogy with a form of CsYS₂O₈, in space group P-3. That structure has a formation energy of −2.235 eV per atom and 18.3 Å³ per atom, and is listed with 12 atoms in its primitive cell. On its own mesh of k-points, that structure's gap is 4.8 eV in r²SCAN (a full calculation may find another magnetic order, and a gap that differs by about 1 eV).", "The magnetic order is undecided, since the lowest states are too close to rank with confidence.", "The band gap is direct, at a point near k = (0, 0, 0.8). Both edges of the gap belong to the minority spin. The conduction bands are as low at Γ, to within 0.01 eV. Here k is in the reciprocal axes of the conventional cell."]}, "run_times": {"relaxation_and_ground_state": ["r²SCAN single point, 6 runs (spin-polarised): from 18 s (12 atoms, 32 k-points, light settings) to 53 s (12 atoms, 196 k-points) on 4 vCPUs (Intel Xeon), summing to 3.0 min.", "r²SCAN single point (24 atoms, 98 k-points, spin-polarised): 21 s on 16 vCPUs (Intel Xeon).", "r²SCAN relaxation (12 atoms, 49 k-points, spin-polarised, 10 steps): 68 s on 4 vCPUs (Intel Xeon).", "r²SCAN single point with band energies, 2 runs (12 atoms, 196 k-points, spin-polarised): 14 s (bands at 36 k-points) and 15 s (bands at 28 k-points) on 16 vCPUs (Intel Xeon).", "Together these used 30 vCPU-minutes."]}}